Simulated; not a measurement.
{"formula": "La2MnZnN", "space_group": "P4/mmm", "property": "altermagnetism and spin splitting", "method": {"name": "r²SCAN", "program": "dft", "known_error": "Its classing of a given order agreed with a second analysis for all 137 antiferromagnets in our tests, so it is as sure as the calculated order and structure."}, "notes": ["In the calculated order, spins are opposed in all of the Mn–Mn pairs at 3.81 Å and in none at 5.28 Å. The real crystal's pattern can be another.", "The remaining notes are on the crystal's structure and ground state.", "r²SCAN can give a metal moments that are too large, or that the real one lacks, and can choose the wrong order."], "values": {"is_altermagnet": false, "largest_spin_moment_within_a_sphere_μB": 2.92}, "structure": {"cell": {"a": 5.284, "c": 3.812}, "sites": [["La", "2e", 0, 0.5, 0.5], ["Mn", "1a", 0, 0, 0], ["Zn", "1c", 0.5, 0.5, 0], ["N", "1b", 0, 0, 0.5]], "relaxed_in": "r²SCAN", "starting_structure": "a calculated one from the Alexandria database"}, "ground_state": {"method": "r²SCAN", "program": "dft", "energy_above_hull_meV_per_atom": 2, "magnetic_order": "antiferromagnetic"}, "notes_on_the_results": {"notes": ["It isn't an altermagnet, since a translation takes one spin's atoms to the other's, which makes the two spins' bands the same at every k-point. None of the orders that were searched is one."]}}